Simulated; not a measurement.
{"formula": "ZnF2", "space_group": "P4_2/mnm", "property": "point defect", "of": {"defect": "interstitial Cu"}, "method": {"name": "r²SCAN supercell at one k-point, searched from several starting structures in PBEsol, corrected for its size, and set against HSE06's band edges", "program": "VASP 6.6.1, with our DFT code for the band edges and the permittivity, and pydefect 0.10.1 for the correction", "known_error": "Twenty-nine levels of Ti to Cu, nearly all in tetrahedral semiconductors, were 0.2 eV from measured ones on average, but both in gaps of over 3.5 eV were 0.8 too high; formation energies were 0.5 eV off for Schottky and Frenkel pairs, nearly all in halides, and a like calculation of neutral oxygen vacancies was 0.8 eV off."}, "notes": ["Charges from +3 to −1 were calculated, in a supercell of 78 atoms whose images lie 9.9 Å apart. There, at one mean-value k-point, away from Γ, VASP relaxed 18 defect structures with PBEsol, and then, with r²SCAN, the best at each charge that the defect held. A relaxation stops, often at its first step in the second functional, once it is predicted to gain under 4 meV more in the first or 8 meV in the second, and that gain is counted. One that runs out of steps may have up to 50 meV left. The size correction (after Kumagai and Oba) uses a static permittivity of 6.4 to 8.1 by axis.", "Where Cu has a partly filled d or f shell, its levels are less sure, since r²SCAN misplaces such a shell.", "The remaining notes are on the crystal's structure and ground state.", "The gap of a halide in r²SCAN is typically 25 to 35% too narrow, by our tests."], "values": {"host_band_gap_eV": 6.15, "stable_charges": null, "transition_levels": [{"charges": "+3/+2", "above_valence_band_eV": 0.51, "below_conduction_band_eV": 5.64}, {"charges": "+2/+1", "above_valence_band_eV": 2.97, "below_conduction_band_eV": 3.18}, {"charges": "+1/0", "above_valence_band_eV": null, "below_conduction_band_eV": null}, {"charges": "0/-1", "above_valence_band_eV": null, "below_conduction_band_eV": null}], "formation_energy_with_fermi_level_at_valence_band_top_eV": {"+3": -4.93, "+2": -4.42, "+1": -1.45, "0": null, "-1": 9.73}, "formation_energy_with_fermi_level_in_mid_gap_eV": 1.63, "growth_for_these_energies": {"favours_the_defect": "most", "chemical_potentials_from_elements_at_0_K_eV": {"Cu": 0.0}, "in_equilibrium_with": ["elemental Cu"]}, "unpaired_electrons": {"+3": 2, "+2": 1, "+1": 0, "0": 1, "-1": 0}, "capture_of_a_carrier": {"charge_before": 2, "captures": "electron", "zero_phonon_line_eV": 3.18, "relaxation_energy_eV": 1.89, "mean_phonon_energy_meV": 43, "huang_rhys_factor": 44.2, "classical_barrier_to_nonradiative_capture_eV": 0.22, "emission_peak_if_radiative_eV": 1.29, "emission_width_at_300_K_eV": 0.81}}, "structure": {"cell": {"a": 4.703, "c": 3.127}, "sites": [["Zn", "2a", 0, 0, 0], ["F", "4f", 0.3032, 0.3032, 0]], "relaxed_in": "r²SCAN", "starting_structure": "a measured one from the Crystallography Open Database"}, "ground_state": {"method": "r²SCAN", "program": "our DFT code", "energy_above_hull_meV_per_atom": 0, "magnetic_order": "none"}, "notes_on_the_results": {"notes": ["Aligned by the mean electrostatic potential, HSE06's valence-band top lies 1.40 eV below r²SCAN's, and its conduction-band bottom 0.54 eV above r²SCAN's, whose gap is 4.22 eV with the supercell's settings. Unless it is said below, a deep level stays put while those edges move, so its depth changes by that edge's shift.", "The charges' crossing (+1/−1) lies 5.59 eV above the valence-band top.", "At a charge of +1, it has 2 F at 1.90 Å. At a charge of +2, with one unpaired electron and 76% of the atoms' spin on one Cu, it has 6 F at 1.86 to 2.21 Å. At a charge of +3, with two unpaired electrons and 55% of the atoms' spin on one Cu, it has 6 F at 1.83 to 2.05 Å, and one Zn atom has moved 1.4 Å away from it. At a charge of −1, it has 4 F at 2.26 to 2.38 Å and 4 Zn at 2.37 to 2.63 Å, and one F atom has moved 1.1 Å away from it. At a charge of 0 the defect has the localised electron. 32% of its orbital is on one Cu, with 21% on one Zn and 16% in all on two F nearby. The Cu's 5 bonds to F, of 1.89 to 2.35 Å, change by between −0.09 and +0.24 Å. The Cu moves 0.56 Å relative to those neighbours. Of the atoms that hold it, one Cu and one Zn close from 2.89 to 2.32 Å.", "At a charge of +2 the defect can capture an electron from the conduction-band bottom, which frees 3.18 eV. The atoms then move, by 4.6 amu^½ Å in mass-weighted distance, and give 1.89 eV to phonons, so the emission peaks at 1.29 eV. Of that relaxation, 0.55 eV is the correction for the cell's size, mostly for the ions' polarisation beyond it. The motion and its forces are only those within the cell. By the forces that set off that motion, the phonons' mean energy is 43 meV, and so the Huang–Rhys factor is 44. That makes the band 0.67 eV wide at half its height in the cold, and 0.81 eV at 300 K. The two states' parabolas cross 0.22 eV up, which is the classical barrier to capture without light. Any error in HSE06's gap passes into these energies. Stiff modes rule the phonons' mean energy, so the Huang–Rhys factor is a lower bound. This isn't the light of a transition within Cu's own d or f shells, which wasn't calculated. In our tests in GaN, this method's emission peaks were 0.15 to 0.9 eV too low.", "At a charge of 0 the electron settles deeply on Cu, whose empty levels r²SCAN may put far too low, so that charge's energy and levels aren't settled.", "These numbers aren't settled, and are only for information. The charges that came out stable are +3, +2, +1, 0 and −1. With the Fermi level at the valence-band top, the formation energy came out at 3.67 eV at a charge of 0. A localised carrier's energy is from an orbital of the distorted cell without it, and moves with its band edge from r²SCAN to HSE06. Counted from the valence-band top, the runs put the level (+1/0) at 5.11 eV and the level (0/−1) at 6.07 eV.", "With the Fermi level less than 2.21 eV above the valence-band top its energy is below zero, so it would form until it had pushed the Fermi level back.", "The size correction reaches 2.7 eV, so the energy at a charge of +3 is less sure. The level (+3/+2) lies inside r²SCAN's own valence band, and would leave the gap if it moved with that edge to HSE06's. By this method, the last hole at a charge of +3 is bound hardly more deeply, if at all, than one that traps itself in the perfect crystal, which gains 0.93 eV with its self-interaction avoided. So it may belong or pass to the host, and that charge may not be stable. No charge more positive than +3 was calculated, though it may reach one, so a level may be missing, and the formation energy too high. Each charge's spin was chosen at a k-point that splits degenerate levels, and in PBEsol unless another came close there, so a higher one may be the true one. Only its likeliest places were calculated, so a lower one may have been missed. Only the nearest neighbours are listed, so longer bonds may be left out. HSE06 often makes so wide a gap too narrow, by a few tenths of an eV or, in the widest, by over 2 eV, so levels may lie further from one edge or both than is given, and one just inside the true gap may be missed. The edges' error also passes into the formation energies of charged states, and of those with a shallow or localised carrier."]}, "run_times": {"this_property": ["Our DFT code, r²SCAN single point (6 atoms, 128 k-points): 5 s on 4 vCPUs (AMD EPYC).", "Our DFT code, HSE06 single point with band energies (6 atoms, 64 k-points, bands at 2 k-points): 11 s on 16 vCPUs (AMD EPYC).", "Our DFT code, r²SCAN single point with band energies (6 atoms, 250 k-points, bands at 4 k-points): 6 s on 4 vCPUs (AMD EPYC).", "Our DFT code, r²SCAN DFPT Γ-point phonons, permittivity and Born charges with their ground state (6 atoms, 128 k-points, further k-points of its own for the field's response): 23 s on 4 vCPUs (AMD EPYC).", "pydefect, finite-size charge corrections, 30 runs: 2 to 5 s each on 4 vCPUs (AMD EPYC), summing to 79 s.", "Its runs, timed or not, include those on the perfect crystal, and any on an element, but not those behind its hull of competing phases."]}}